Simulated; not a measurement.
{"formula": "SnGe3Te4", "space_group": "R3m", "property": "electronic permittivity and Born charges", "method": {"name": "HSE06 perturbation theory, with the ions held, on the structure from r²SCAN+rVV10", "program": "dft", "known_error": "In our tests of HSE06 on 19 crystals without moments, the electronic permittivity was typically 2% from the measured one, and at worst 35% too low."}, "notes": ["The structure's stability wasn't tested in HSE06.", "The remaining notes are on the crystal's structure and ground state.", "The ground state's two gaps alone don't show whether spin–orbit coupling has inverted the bands."], "caution": "Some of these results are doubtful; see the notes after them.", "values": {"electronic_permittivity": null, "refractive_index": null, "principal_refractive_indices": null, "birefringence": null, "reflectance_below_the_gap": null, "electronic_polarisability_Å3_per_formula_unit": null, "electronic_permittivity_tensor": null, "born_charges_e": null}, "structure": {"cell": {"a": 8.494, "c": 11.069}, "sites": [["Sn", "3a", 0, 0, 0], ["Ge", "9b", 0.1666, 0.8334, 0.315], ["Te", "3a", 0, 0, 0.5189], ["Te", "9b", 0.1694, 0.8306, 0.8517]], "relaxed_in": "r²SCAN+rVV10", "starting_structure": "an ordered model of a disordered alloy, made by putting other elements into a structure from the Materials Project or the Crystallography Open Database and relaxing it with the learned potential PET-OMat"}, "ground_state": {"method": "r²SCAN+rVV10", "program": "dft", "energy_above_hull_meV_per_atom": 38, "magnetic_order": "none"}, "notes_on_the_results": {"notes": ["The numbers that follow are only as calculated, and are too unsure to count as results. In HSE06 the least direct gap is under 0.3 eV, which is too small for us to rely on the response to a field.", "Electronic permittivity ε∞, with the ions held: 32.65 in the plane of a and b and 27.80 along c, with a mean of 31.04. Well below the gap and above the vibrations, the mean gives a refractive index of 5.571, and the birefringence is 0.441, with the lower index for a field along c.", "Born charges in e, as means over directions: Sn +6.11 (principal values +5.45, +6.43 and +6.43), Ge +3.97 (principal values +2.41, +4.38 and +5.10), Te1 −4.17 (principal values −5.06, −5.06 and −2.40), Te2 −4.61 (principal values −5.41, −5.21 and −3.21).", "Where the gap without exact exchange is narrow or closed, as it is here, HSE06's electronic permittivity can be far off.", "Spin–orbit coupling may invert the bands, and these values, which leave it out, could then be far off.", "The remaining notes are on the crystal's structure and ground state.", "In r²SCAN+rVV10, a gap as narrow as this crystal's is often half the real one, or less."]}, "run_times": {"this_property": ["HSE06 single point (8 atoms, 50 k-points): 24 s on 16 vCPUs (AMD EPYC).", "HSE06 DFPT permittivity and Born charges with their ground state (8 atoms, 50 k-points, 1,200-point non-uniform k-mesh for the field's response in a reduced basis, 3×3×3 k-mesh for the exact exchange in that response): 45 min on 32 vCPUs (Intel Xeon).", "Together these used 24 vCPU-hours."]}}